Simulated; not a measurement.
{"formula": "W3Fe3N", "space_group": "Fd-3m", "property": "surface energy and work function", "of": {"face": "(1 1 0)", "terminations": ["2 W, with FeN at 0.42 Å beneath it as cut", "Fe, with W2Fe3N at 1.29 Å beneath it as cut"]}, "method": {"name": "r²SCAN on a slab", "program": "dft", "known_error": "In our r²SCAN tests on four faces of Fe and Ni, work functions were 0.25 to 1.0 eV too low, and Fe's mean surface energy matched measurement; other magnets' are untested."}, "notes": ["The slab was started in the crystal's magnetic order, and no other was tried at the face.", "The surface stress is rough: in our test on one face of a metal, it went from 0.8 to 1.9 N/m with the mesh and the thickness.", "The moments are sizes, for each element's outermost atoms, however deep those lie. Each is within a sphere whose radius is about 0.4 of its atom's shortest bond, so a change in that bond at the face changes the value by that alone.", "The cut breaks 29.7 W–Fe (2.67 to 2.79 Å), 22.8 W–W (2.91 to 3.10 Å), 6.9 Fe–Fe (2.40 Å) and 6.9 W–N (2.12 Å) bonds per nm², for the two new faces together.", "The slab's two sides differ, so its energy and stress are their means, and any pair of numbers is in the order of the terminations.", "The slab is bare and stoichiometric. A learned potential (PET-OMat) chose its cut and starting positions, from which r²SCAN relaxed it, with its middle held. A reconstruction may have been missed, and no other thickness was tried.", "The values leave out spin–orbit coupling.", "The remaining notes are on the crystal's structure and ground state.", "r²SCAN can give a metal moments that are too large, or that the real one lacks, and can choose the wrong order.", "r²SCAN puts the magnetic metals Cr, Fe and Co too low in energy beside many of their compounds, so this crystal's energy above the hull may be too high."], "values": {"mean_surface_energy_J_per_m2": 2.79, "work_function_eV": [4.55, 4.04], "mean_tensile_surface_stress_averaged_over_directions_N_per_m": 2.8, "outer_atoms_move_out_from_slab_middle_A": [{"W": -0.25}, {"Fe": -0.01}], "moment_within_spheres_of_topmost_atoms_μB": [{"Fe": 2.98}, {"Fe": 3.05}], "their_moment_within_spheres_in_the_crystal_μB": [{"Fe": 2.57}, {"Fe": 2.69}]}, "structure": {"origin_choice": 2, "cell": {"a": 11.128}, "sites": [["W", "48f", 0.4282, 0.125, 0.125], ["Fe", "16c", 0, 0, 0], ["Fe", "32e", 0.2069, 0.2069, 0.2069], ["N", "16d", 0.5, 0.5, 0.5]], "relaxed_in": "r²SCAN", "starting_structure": "a calculated one from the Materials Project", "slab": {"atoms": 84, "thickness_A": 11.8, "surface_cell": {"a": 7.87, "b": 11.13, "gamma": 90.0}}}, "ground_state": {"method": "r²SCAN", "program": "dft", "energy_above_hull_meV_per_atom": 92, "magnetic_order": "ferromagnetic"}, "notes_on_the_results": {"notes": ["Another cut of this face gives 2.8 J/m², as the mean of its two sides."]}, "run_times": {"this_property": ["The learned potential PET-OMat, first guess at the structure, which DFT may not use (28 atoms): 9 s on 4 vCPUs (AMD EPYC).", "The learned potential PET-OMat, screening and relaxations of candidate slabs, 3 runs (at most 96 atoms): from 51 s to 94 s (both of those: 1 face) on 16 vCPUs (Intel Xeon), summing to 3.9 min.", "r²SCAN relaxation in a fixed cell, 5 runs (spin-polarised, cell with vacuum): from 2.4 min (56 atoms, 25 k-points, 7 steps) to 7.0 min (84 atoms, 20 k-points, 6 steps) on 16 vCPUs (AMD EPYC), summing to 20 min.", "r²SCAN relaxation in a fixed cell (56 atoms, 25 k-points, spin-polarised, cell with vacuum, 8 steps): 10 s on one H100 GPU.", "r²SCAN single point, 3 runs (spin-polarised): from 4.7 min (56 atoms, 49 k-points, cell with vacuum) to 16 min (28 atoms, 539 k-points) on 4 vCPUs, summing to 27 min.", "r²SCAN single point, 3 runs (spin-polarised): from 8 s (56 atoms, 49 k-points, cell with vacuum) to 11 s (84 atoms, 35 k-points, cell with vacuum) on one H100 GPU, summing to 29 s.", "r²SCAN single point, 3 runs (spin-polarised, cell with vacuum): from 3.4 min (56 atoms, 49 k-points) to 15 min (84 atoms, 35 k-points) on 16 vCPUs, summing to 22 min.", "Together these used 14 vCPU-hours and 38 s of an H100.", "These runs were for 6 cuts of its faces together."]}}